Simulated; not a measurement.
{"formula": "Ti4Ir3Pd", "space_group": "Pmma", "property": "plasma frequency and Fermi velocity", "method": {"name": "r²SCAN", "program": "The DFT code and BoltzTraP2 26.3.1", "known_error": "In our tests on 28 metals, its plasma frequencies missed the measured ones by 13% in the median and were mostly too high, most of all in the magnets Fe and FeSn, at 1.7 and 2.6 times the measured."}, "notes": ["BoltzTraP2 interpolated the bands from 7004 irreducible k-points. The sums over the Fermi surface are at 300 K, without spin–orbit coupling. The plasma frequency is Drude's, unscreened. All electrons are taken to have one mean free path λ, which isn't calculated. Correlations that make electrons heavier are left out."], "values": {"plasma_frequency_eV": 3.19, "rms_fermi_velocity_1e5_m_per_s": 2.69, "resistivity_times_mean_free_path_1e-16_ohm_m2": 14.4, "lowest_plasma_frequency_eV": 2.72, "highest_plasma_frequency_eV": 3.94, "resistivity_times_mean_free_path_along_best_axis_1e-16_ohm_m2": 9.89, "resistivity_times_mean_free_path_along_worst_axis_1e-16_ohm_m2": 18.7}, "structure": {"cell": {"a": 8.992, "b": 5.796, "c": 4.617}, "sites": [["Ti", "4g", 0, 0.2452, 0], ["Ti", "4k", 0.25, 0.2468, 0.4264], ["Ir", "2c", 0, 0, 0.5], ["Ir", "2e", 0.25, 0, 0.9058], ["Ir", "2f", 0.25, 0.5, 0.9237], ["Pd", "2d", 0, 0.5, 0.5]], "relaxed_in": "r²SCAN", "starting_structure": "a calculated one from the Alexandria database"}, "ground_state": {"method": "r²SCAN", "program": "dft", "energy_above_hull_meV_per_atom": 37, "magnetic_order": "none"}, "notes_on_the_results": {"notes": ["The plasma frequency is 3.94 eV along b, 2.75 along c and 2.72 along a, with a root mean square of 3.19. On their own k-mesh, these sums have 0.81 states per eV and atom at the Fermi level.", "The resistivity times λ is 9.89 × 10⁻¹⁶ Ω m² along b, 18.5 along a and 18.7 along c, with a harmonic mean of 14.4."]}, "run_times": {"this_property": ["r²SCAN single point with band energies, 23 runs (16 atoms, 180 k-points): from 12 s (bands at 69 k-points) to 49 s (bands at 654 k-points) on 16 vCPUs (AMD EPYC), summing to 13 min.", "BoltzTraP2, band interpolation and Boltzmann transport, 5 runs (16 atoms, 12 bands): from 3 s (69 irreducible k-points) to 49 s (2,616 irreducible k-points) on 4 vCPUs (AMD EPYC), summing to 66 s.", "BoltzTraP2, band interpolation and Boltzmann transport (16 atoms, 12 bands, 7,004 irreducible k-points): 2.6 min on 32 vCPUs (AMD EPYC).", "Together these used 4.8 vCPU-hours."]}}